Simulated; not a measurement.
{"material": "amorphous Ge₃₉Sb₂₇Te₃₄", "family": "infrared chalcogenide glasses", "design": {"base": "Te", "second": "Ge", "second_percent": 39, "third": "Sb", "third_percent": 27, "fourth": null, "fourth_percent": 0}, "nominal_atomic_percent": {"Ge": 39.0, "Sb": 27.0, "Te": 34.0}, "method": "One cell of this glass, which learned potentials quenched from the melt and DFT then relaxed. One cell's values scatter about the glass's. The melts were cooled under a load, which was chosen to bring six trial glasses near their measured densities. So fast a quench leaves more disorder than a real glass has, and the composition may really crystallise or unmix. The cells were relaxed in r²SCAN+rVV10 at one k-point, without spin, first by VASP and then more tightly by our DFT code, which moved this cell's atoms by up to 0.52 Å. The density, the neighbours, the spectrum and HSE06's levels are our DFT code's, of the cells as it left them. The moduli, the formation energy and any dielectric constant are VASP's, of the cells as VASP had left them. A cell counts as relaxed if no force is over 0.15 eV/Å. A learned potential proposes how the ions follow a strain or a field, and directions in which it slides are pinned. That can leave one cell's modulus a fifth too high. The moduli are Voigt's averages, an upper bound. Neighbours are counted within 0.4 Å of the sum of their covalent radii but not across four-membered rings, and their means are over the atoms. The mean bond length averages each kind of bond's median. The formation energy is from the elements' crystals and molecules, whose runs had their own cutoff and k-meshes, with no correction. The electrons' responses are plain r²SCAN's. The spectrum is our DFT code's, of independent electrons on a 2×2×2 mesh, with the empty bands raised by HSE06's shift. Tauc's line is fitted where α is 100,000 to 400,000 per cm. The index is at 1550 nm, from that spectrum alone. The index leaves out the defects' absorption, below the Tauc gap or under 0.25 eV in r²SCAN. A nearly gapless cell's index can be a fifth from the others'. In plain r²SCAN this cell's gap is 0.26 eV at Γ, but it has none on the spectrum's mesh, so a gap at Γ overstates its band gap.", "check_against_measurements": {"summary": "Against measurements on chalcogenide films and glasses, this method's mean error, and its root-mean-square error in a change, were: density 3% low and 4% (32 cases, and 1 with no value); Young's modulus 14% low and 20% (32 cases); index 7% high and 11% (18 cases); dielectric constant κ 4% high and 24% (8 cases, and 2 with no value); Tauc gap 22% low and 29% (27 cases). Over amorphous materials of all sorts, they were 1% high and 2% for 50 bond lengths, and 1% high and 13% for 53 coordination numbers. Between like materials the Tauc gap did no better than predicting no change. There were too few cases to judge dielectric constant κ. No formation energy or thermal conductivity was compared. The check didn't have our DFT code's relaxation, spectra and levels, so the errors with those are untested.", "properties": {"density": {"bar": "met", "least_change_taken_as_resolved": "10%"}, "Young's modulus": {"bar": "missed, with an error in a change of 20%, against a bar of 13% and 44% for predicting no change", "least_change_taken_as_resolved": "22%"}, "refractive index": {"bar": "missed, with an error in a change of 11%, against a bar of 3.5% and 22% for predicting no change", "least_change_taken_as_resolved": "13%"}, "mean bond length": {"bar": "missed, with an error in a change of 2.7% among films, against a bar of 2% and 22% for predicting no change", "least_change_taken_as_resolved": "4%"}, "mean coordination number": {"bar": "missed, with an error in a change of 13% (15% among films), against a bar of 10% and 69% for predicting no change", "least_change_taken_as_resolved": "17%"}}, "failed": {"Tauc gap, between like materials": "an error in a change of 29%, against a bar of 9% and 24% for predicting no change"}}, "atoms_in_the_cell": {"Ge": 38, "Sb": 26, "Te": 33}, "density_g_per_cm3": 5.758, "youngs_modulus_gpa": null, "mean_coordination": 3.113, "mean_bond_length_angstrom": 2.7, "formation_energy_ev_per_atom": 0.101, "refractive_index": 5.435, "tauc_gap_ev": 0.27, "bulk_modulus_gpa": null, "shear_modulus_gpa": null, "hse06_gap_between_levels_at_gamma_ev": 0.385, "failures": ["It gave no response to a field. As VASP had left it, its gap in r²SCAN is under 0.25 eV, which is too narrow for a finite field."], "structure_from_the_learned_potential": {"cubic_cell_side_angstrom": 14.249, "positions_angstrom": {"Ge": [[9.272, 2.382, 8.928], [8.885, 3.309, 2.873], [1.981, 7.431, 2.087], [0.827, 13.018, 2.409], [3.732, 4.846, 4.601], [12.44, 3.907, 1.698], [7.882, 13.434, 11.611], [11.117, 9.057, 5.471], [7.092, 0.198, 7.268], [2.118, 9.281, 3.809], [5.867, 1.154, 0.852], [3.342, 1.519, 0.953], [3.11, 4.539, 12.914], [4.369, 8.134, 6.863], [10.866, 12.512, 13.519], [14.054, 3.1, 14.233], [5.322, 6.77, 4.977], [4.341, 7.404, 1.362], [1.277, 0.225, 7.814], [4.962, 2.707, 4.779], [10.639, 2.178, 4.246], [1.97, 5.04, 2.825], [8.327, 10.752, 7.834], [2.126, 3.654, 0.744], [13.835, 0.87, 13.056], [5.718, 8.354, 3.123], [8.579, 6.649, 7.672], [0.294, 11.017, 3.95], [6.707, 1.977, 3.081], [5.751, 3.761, 8.754], [8.958, 10.513, 1.953], [0.263, 7.53, 9.642], [2.674, 10.579, 12.327], [7.459, 5.758, 5.654], [10.879, 7.738, 7.585], [7.221, 13.524, 14.076], [9.726, 0.048, 5.053], [5.481, 4.652, 13.507]], "Sb": [[12.694, 11.251, 5.972], [2.458, 6.988, 12.061], [10.544, 2.53, 11.41], [2.279, 0.602, 12.892], [12.388, 6.462, 0.964], [11.19, 5.363, 11.334], [3.732, 12.553, 8.659], [13.892, 5.014, 12.336], [12.883, 1.131, 10.528], [9.559, 5.674, 4.053], [0.577, 7.991, 14.095], [8.68, 9.028, 11.228], [7.012, 3.261, 6.406], [12.739, 8.493, 11.427], [4.722, 12.451, 2.302], [9.873, 3.358, 0.403], [13.138, 1.069, 3.98], [3.077, 2.668, 10.991], [13.419, 12.735, 14.21], [12.657, 7.652, 3.67], [2.274, 4.439, 6.837], [4.738, 8.397, 13.154], [4.55, 10.389, 4.386], [9.845, 6.159, 13.845], [0.633, 9.742, 8.081], [14.205, 11.036, 11.888]], "Te": [[2.207, 12.516, 6.194], [10.451, 13.108, 11.006], [5.561, 5.063, 1.795], [8.091, 7.927, 2.021], [3.141, 9.909, 9.533], [8.193, 4.844, 9.597], [1.773, 7.771, 6.001], [3.47, 1.849, 7.008], [8.633, 9.853, 5.252], [10.9, 9.696, 9.412], [6.645, 6.528, 12.198], [9.551, 14.044, 0.925], [13.913, 12.267, 9.434], [6.823, 11.161, 10.862], [4.111, 12.872, 12.045], [13.988, 4.172, 3.946], [7.1, 2.63, 13.243], [2.45, 11.214, 1.077], [10.797, 3.966, 6.116], [12.884, 6.164, 8.017], [10.222, 9.975, 13.755], [6.639, 11.051, 0.563], [11.408, 12.724, 3.817], [6.999, 8.407, 8.743], [12.977, 9.942, 2.078], [0.459, 3.381, 10.068], [13.256, 1.171, 6.784], [2.733, 0.526, 3.328], [4.046, 5.932, 8.54], [9.654, 13.559, 7.536], [6.896, 1.006, 9.929], [7.319, 13.849, 4.074], [5.993, 11.962, 7.022]]}}, "structure_relaxed_by_dft": {"cubic_cell_side_angstrom": 14.298, "positions_angstrom": {"Ge": [[9.289, 2.317, 9.01], [8.788, 3.357, 2.847], [2.025, 7.474, 2.182], [0.757, 12.999, 2.475], [3.799, 4.932, 4.509], [12.595, 4.28, 1.723], [7.903, 13.281, 11.587], [11.168, 9.014, 5.6], [7.101, 0.066, 7.279], [2.131, 9.298, 3.922], [5.669, 1.136, 0.711], [3.15, 1.427, 0.746], [3.105, 4.573, 12.957], [4.502, 8.092, 7.08], [10.814, 12.623, 13.621], [14.064, 3.287, 0.04], [5.345, 6.832, 5.068], [4.372, 7.503, 1.417], [1.355, 0.349, 7.373], [5.107, 2.859, 4.688], [10.464, 2.217, 4.266], [1.976, 5.054, 2.786], [8.384, 10.72, 8.011], [2.123, 3.678, 0.709], [13.818, 1.05, 13.258], [5.737, 8.407, 3.212], [8.606, 6.631, 7.771], [0.33, 11.071, 4.114], [6.633, 1.887, 2.939], [5.836, 3.623, 8.647], [8.925, 10.664, 2.029], [0.409, 7.634, 9.522], [2.924, 10.568, 12.31], [7.495, 5.826, 5.69], [10.952, 7.637, 7.685], [7.056, 13.542, 13.979], [9.658, 0.002, 4.951], [5.484, 4.705, 13.519]], "Sb": [[12.843, 11.031, 6.181], [2.28, 7.01, 12.271], [10.432, 2.519, 11.537], [2.059, 0.367, 12.8], [12.424, 6.795, 0.97], [11.119, 5.311, 11.338], [3.588, 12.465, 8.924], [13.788, 5.077, 12.37], [12.823, 1.127, 10.771], [9.533, 5.715, 4.004], [0.611, 8.291, 0.086], [9.004, 9.001, 11.329], [7.18, 3.278, 6.292], [13.013, 8.734, 11.406], [4.629, 12.449, 2.272], [10.237, 3.335, 0.588], [12.878, 1.003, 3.647], [2.943, 2.585, 11.124], [13.347, 12.896, 14.287], [12.725, 7.783, 3.764], [2.351, 4.417, 6.778], [4.723, 8.395, 13.224], [4.56, 10.482, 4.394], [9.891, 6.034, 13.882], [0.585, 9.867, 7.933], [0.167, 11.277, 11.973]], "Te": [[2.335, 12.427, 6.222], [10.503, 13.094, 11.061], [5.573, 5.156, 1.753], [8.087, 8.042, 2.086], [3.355, 9.781, 9.697], [8.14, 4.76, 9.652], [1.9, 7.86, 6.142], [3.633, 1.822, 6.764], [8.661, 9.873, 5.422], [11.133, 9.72, 9.435], [6.65, 6.585, 12.191], [9.358, 14.221, 0.769], [0.224, 12.526, 9.489], [6.901, 10.932, 11.062], [4.48, 12.786, 11.966], [14.046, 4.292, 3.955], [6.914, 2.604, 13.177], [2.348, 11.315, 0.99], [10.863, 4.028, 6.076], [12.917, 6.045, 8.249], [10.278, 10.057, 13.937], [6.597, 11.089, 0.603], [11.351, 12.854, 3.627], [7.068, 8.381, 8.956], [12.988, 10.104, 2.221], [0.354, 3.373, 10.183], [13.35, 1.139, 6.419], [2.589, 0.602, 3.182], [4.114, 5.769, 8.58], [9.704, 13.593, 7.438], [6.979, 0.854, 9.938], [7.215, 13.852, 4.037], [6.029, 11.87, 7.256]]}}, "structure_as_vasp_had_left_it": {"cubic_cell_side_angstrom": 14.283, "positions_angstrom": {"Ge": [[9.306, 2.376, 8.806], [8.911, 3.441, 2.808], [1.979, 7.425, 2.223], [0.861, 12.97, 2.417], [3.766, 4.768, 4.569], [12.602, 4.236, 1.551], [8.07, 13.431, 11.577], [11.087, 9.12, 5.612], [7.119, 0.156, 7.167], [2.082, 9.265, 3.925], [5.821, 1.205, 0.762], [3.307, 1.482, 0.857], [3.129, 4.641, 12.973], [4.419, 8.083, 7.034], [10.939, 12.566, 13.568], [14.126, 3.137, 14.267], [5.259, 6.738, 5.066], [4.319, 7.504, 1.432], [1.113, 0.362, 7.829], [4.861, 2.546, 4.673], [10.58, 2.28, 4.224], [1.954, 5.004, 2.834], [8.254, 10.711, 8.036], [2.156, 3.672, 0.728], [13.947, 0.891, 13.131], [5.693, 8.354, 3.25], [8.484, 6.639, 7.749], [0.284, 11.029, 4.027], [6.71, 2.09, 2.969], [5.772, 3.622, 8.683], [9.027, 10.538, 2.131], [0.321, 7.501, 9.495], [2.957, 10.55, 12.226], [7.4, 5.738, 5.691], [10.819, 7.65, 7.629], [7.18, 13.55, 13.993], [9.748, 0.076, 4.903], [5.508, 4.794, 13.539]], "Sb": [[12.844, 11.145, 6.159], [2.254, 7.059, 12.263], [10.497, 2.429, 11.367], [2.292, 0.443, 12.825], [12.363, 6.753, 0.85], [11.177, 5.236, 11.175], [3.723, 12.508, 8.804], [13.793, 5.022, 12.395], [12.936, 1.07, 10.618], [9.502, 5.79, 4.056], [0.579, 8.3, 0.138], [8.874, 9.139, 11.422], [6.999, 3.179, 6.265], [12.777, 8.358, 11.334], [4.722, 12.43, 2.292], [10.224, 3.384, 0.474], [13.065, 1.098, 3.796], [3.07, 2.666, 11.106], [13.482, 12.732, 14.246], [12.43, 7.703, 3.757], [2.248, 4.501, 6.829], [4.697, 8.467, 13.244], [4.5, 10.448, 4.425], [9.882, 6.086, 13.657], [0.485, 9.825, 8.012], [0.068, 10.812, 12.079]], "Te": [[2.141, 12.569, 6.37], [10.654, 13.012, 10.982], [5.492, 5.123, 1.812], [8.054, 7.945, 2.086], [3.375, 9.837, 9.581], [8.124, 4.785, 9.642], [1.791, 7.854, 6.135], [3.353, 1.854, 7.129], [8.598, 9.985, 5.368], [11.103, 9.643, 9.412], [6.681, 6.672, 12.19], [9.553, 14.214, 0.729], [0.061, 12.255, 9.706], [6.907, 11.158, 10.924], [4.557, 12.808, 12.08], [13.899, 4.282, 3.874], [6.825, 2.638, 13.041], [2.47, 11.233, 0.984], [10.746, 3.995, 6.154], [12.856, 6.069, 8.019], [10.299, 10.0, 13.882], [6.75, 11.052, 0.667], [11.47, 12.859, 3.703], [6.909, 8.398, 8.883], [12.915, 10.01, 2.205], [0.451, 3.406, 10.153], [13.265, 1.288, 6.597], [2.748, 0.574, 3.306], [4.056, 5.813, 8.624], [9.705, 13.692, 7.409], [7.022, 0.907, 9.851], [7.326, 13.953, 3.951], [5.995, 11.934, 7.083]]}}, "notes_on_the_results": {"why_null": "Values of youngs_modulus_gpa, bulk_modulus_gpa and shear_modulus_gpa that aren't known to be sound are left out."}, "run_times": ["melt and quench on a learned NEP in LAMMPS, and an anneal on PET-MAD-S 1.6, 6 runs (97 to 103 atoms): 801 to 1,514 s each on 4 vCPUs (AMD EPYC, Intel Xeon).", "r²SCAN+rVV10 relaxation in our DFT code, 6 runs (97 to 103 atoms): 61 to 218 s each on 8 vCPUs (AMD EPYC).", "r²SCAN optical spectrum and HSE06 levels in our DFT code, 6 runs (97 to 103 atoms): 91 to 212 s each on 16 vCPUs (AMD EPYC, Intel Xeon)."]}